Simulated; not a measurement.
{"formula": "Ag3In2Sn", "space_group": "Cmcm", "property": "electric field gradients and quadrupole couplings", "method": {"name": "r²SCAN", "program": "dft", "known_error": "In our tests on 74 crystals, 83 quadrupole couplings of various elements lay typically 10% from the measured ones, and within 25% four times in five, though small ones can be far off."}, "notes": ["The gradients are for atoms at rest. Vzz is the tensor's principal value of largest size. A coupling is the size of eQVzz/h, for the isotope's tabulated quadrupole moment Q (Stone, IAEA, INDC(NDS)-0833, 2021). A site's number counts its element's sites in the structure's order.", "Spin–orbit coupling is left out, which can move the gradients at and beside In and Sn. In our tests it moved some heavy elements' by next to nothing, and Bi's in Bi₂Se₃ by over half.", "The remaining notes are on the crystal's structure and ground state.", "r²SCAN puts grey tin, the reference for Sn, about 0.1 eV per atom too far below white tin, the metal (against the real difference in Mehl et al., arXiv:2010.07168). So a metal's formation energy can be about 0.1 eV too high for each Sn atom, as our fit to measured intermetallics also finds, with a wide scatter. That changes its energy above the hull only where elemental Sn is a competing phase."], "caution": "Some of these results are doubtful; see the notes after them.", "values": {"sites": {"Ag1": {"Vzz_1e21_V_per_m2": 7.38, "asymmetry": 0.48}, "Ag2": {"Vzz_1e21_V_per_m2": 7.23, "asymmetry": 0.62}, "In": {"Vzz_1e21_V_per_m2": -10.3, "asymmetry": 0.47, "Vzz_axis": "along b", "isotope": "115In", "quadrupole_coupling_size_MHz": 192, "highest_NQR_line_MHz": 31.4}, "Sn": {"Vzz_1e21_V_per_m2": -10.1, "asymmetry": 0.68}}}, "structure": {"cell": {"a": 10.792, "b": 8.643, "c": 5.646}, "sites": [["Ag", "4a", 0, 0, 0], ["Ag", "8e", 0.3303, 0, 0], ["In", "8g", 0.1658, 0.2121, 0.25], ["Sn", "4c", 0, 0.7083, 0.25]], "relaxed_in": "r²SCAN", "starting_structure": "a calculated one from the Alexandria database"}, "ground_state": {"method": "r²SCAN", "program": "dft", "energy_above_hull_meV_per_atom": 69, "magnetic_order": "none"}, "notes_on_the_results": {"notes": ["By Löwdin's projections, In's p orbital along the axis of Vzz holds 0.89 electrons, and the two across it 0.65 each on average. These counts move charge from anions to cations, so they compare only between sites with like neighbours, and to about 0.03 electron. In our tests such counts followed large changes of a gradient, but not always those of about 10%.", "At Ag1, Ag2 and Sn, a coarser mesh of k-points may change the gradient by up to a quarter, or by 0.04 × 10²¹ V/m² where it is small."]}, "run_times": {"this_property": ["r²SCAN single point with electric field gradients, 2 runs (12 atoms): 7 s (360 k-points) and 12 s (720 k-points) on 16 vCPUs (AMD EPYC).", "r²SCAN single point (12 atoms, 360 k-points): 11 s on 16 vCPUs (AMD EPYC).", "Together these used 8.0 vCPU-minutes."]}}